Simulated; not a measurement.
{"material": "amorphous Zn₄₆Al₃₀In₁₇Hf₇ oxide", "family": "amorphous oxide semiconductors", "design": {"base": "Zn", "second": "Hf", "second_percent": 7, "third": "In", "third_percent": 17, "fourth": "Al", "fourth_percent": 30}, "nominal_atomic_percent": {"Al": 13.02, "Hf": 3.04, "In": 7.38, "O": 56.62, "Zn": 19.96}, "method": "One cell of this glass, which learned potentials quenched from the melt and DFT then relaxed. One cell's values scatter about the glass's. Springs kept the hot anions from pairing. So fast a quench leaves more disorder than a real glass has, and the composition may really crystallise or unmix. VASP then calculated the cells in r²SCAN+rVV10 at one k-point, without spin. A cell counts as relaxed if no force is over 0.15 eV/Å. A learned potential proposes how the ions follow a strain or a field, and directions in which it slides are pinned. That can leave one cell's modulus a fifth too high. The moduli are Voigt's averages, an upper bound. Neighbours are counted within 1.32 times the cation's usual distance to its three nearest anions, and their means are over the cations. The mean bond length averages each kind of bond's median. The formation energy is from the elements' crystals and molecules, whose runs had their own cutoff and k-meshes, with no correction. The electrons' responses are plain r²SCAN's. The spectrum is of independent electrons on a finer mesh, with the empty bands raised by HSE06's shift. Tauc's line is fitted where α is 30,000 to 200,000 per cm, and no gap is given where it ends well below the cells' lowest transitions. The index is at 633 nm, from ε∞ in a finite field, with that spectrum's dispersion.", "check_against_measurements": {"summary": "Against measurements on dense films and bulk glasses of oxides and oxynitrides, this method's mean error, and its root-mean-square error in a change, were: density 1% low and 5% (45 cases); Young's modulus 18% low and 21% (29 cases); index 1% high and 3% (34 cases); dielectric constant κ 3% low and 37% (76 cases); Tauc gap 13% low and 23% (31 cases, and 1 with no value). Over amorphous materials of all sorts, they were 1% high and 2% for 50 bond lengths, and 1% high and 13% for 53 coordination numbers. No formation energy or thermal conductivity was compared.", "properties": {"density": {"bar": "met", "least_change_taken_as_resolved": "12%"}, "Young's modulus": {"bar": "missed, with an error in a change of 21% (23% among films), against a bar of 11% and 64% for predicting no change", "least_change_taken_as_resolved": "26%"}, "refractive index": {"bar": "missed, with an error in a change of 4.1% among films, against a bar of 3.5% and 19% for predicting no change", "least_change_taken_as_resolved": "7%"}, "dielectric constant κ": {"bar": "missed, with an error in a change of 37% (45% among films), against a bar of 15% and 90% for predicting no change", "least_change_taken_as_resolved": "57%"}, "mean bond length": {"bar": "missed, with an error in a change of 2.7% among films, against a bar of 2% and 22% for predicting no change", "least_change_taken_as_resolved": "4%"}, "mean coordination number": {"bar": "missed, with an error in a change of 13% (15% among films), against a bar of 10% and 69% for predicting no change", "least_change_taken_as_resolved": "17%"}}}, "atoms_in_the_cell": {"Al": 13, "Hf": 3, "In": 7, "O": 56, "Zn": 20}, "density_g_per_cm3": 5.568, "youngs_modulus_gpa": 125.404, "mean_coordination": 4.721, "mean_bond_length_angstrom": 1.973, "formation_energy_ev_per_atom": -2.344, "bulk_modulus_gpa": 108.384, "shear_modulus_gpa": 47.968, "failures": [], "structure_from_the_learned_potential": {"cubic_cell_side_angstrom": 10.537, "positions_angstrom": {"Al": [[0.391, 3.643, 2.812], [3.04, 1.852, 3.488], [4.324, 9.952, 5.217], [10.331, 10.24, 0.18], [5.787, 0.317, 8.102], [6.213, 2.847, 10.362], [7.357, 4.26, 5.082], [2.427, 5.227, 8.666], [9.291, 0.286, 7.583], [0.515, 1.107, 2.333], [0.162, 4.888, 10.472], [3.216, 3.388, 1.034], [9.71, 5.91, 4.026]], "Hf": [[9.767, 4.892, 7.328], [8.332, 9.064, 3.627], [5.443, 6.907, 5.059]], "In": [[4.698, 7.994, 8.838], [10.436, 8.107, 6.113], [6.875, 9.648, 0.196], [2.422, 6.208, 3.311], [6.114, 1.492, 2.868], [1.137, 9.07, 3.363], [0.85, 2.208, 9.506]], "O": [[0.184, 6.654, 10.494], [1.842, 4.295, 10.114], [1.871, 2.856, 2.316], [4.022, 10.025, 8.908], [6.482, 9.173, 8.745], [4.69, 3.764, 10.48], [0.082, 1.437, 0.702], [9.039, 9.062, 7.343], [10.172, 0.472, 9.04], [6.054, 1.117, 9.838], [3.756, 5.446, 4.74], [7.869, 5.928, 0.851], [8.948, 6.311, 8.367], [9.027, 8.994, 10.417], [6.999, 3.787, 9.062], [4.492, 0.868, 4.228], [9.642, 6.229, 5.74], [3.665, 4.318, 7.77], [10.17, 2.192, 3.426], [5.268, 10.421, 1.562], [1.576, 7.583, 4.809], [7.611, 0.777, 7.569], [7.693, 0.437, 3.832], [6.377, 5.369, 6.072], [2.749, 2.593, 5.143], [2.693, 10.028, 5.879], [10.048, 3.89, 9.118], [8.462, 3.643, 6.351], [2.423, 7.939, 2.103], [4.289, 2.66, 2.44], [5.729, 6.204, 9.152], [5.545, 10.033, 6.467], [6.147, 3.12, 4.467], [5.225, 2.003, 7.497], [5.885, 6.014, 3.295], [0.715, 5.042, 3.799], [7.215, 8.078, 5.005], [4.375, 7.395, 6.78], [1.392, 9.517, 10.366], [10.203, 10.007, 2.107], [7.394, 8.612, 1.944], [2.924, 1.926, 10.485], [9.616, 7.373, 3.07], [7.019, 2.768, 1.399], [8.426, 4.737, 3.758], [3.414, 5.108, 1.784], [2.092, 1.521, 7.993], [10.022, 9.556, 4.684], [1.16, 8.354, 7.765], [1.978, 0.454, 3.121], [10.087, 4.288, 1.436], [1.27, 5.131, 7.289], [3.011, 6.691, 9.466], [5.032, 7.766, 0.66], [4.495, 8.537, 4.138], [10.207, 1.185, 6.369]], "Zn": [[1.864, 7.707, 0.189], [4.831, 4.385, 3.274], [9.229, 7.384, 1.127], [2.646, 8.112, 6.428], [9.916, 7.968, 8.937], [2.667, 4.382, 5.98], [6.432, 6.887, 1.72], [4.817, 2.221, 5.667], [4.105, 0.452, 0.113], [5.513, 4.916, 7.762], [7.184, 9.005, 6.778], [7.366, 2.622, 7.62], [7.542, 5.678, 9.515], [3.708, 2.49, 8.654], [8.143, 4.24, 1.85], [1.626, 1.145, 6.136], [2.033, 10.059, 8.568], [4.319, 8.777, 2.197], [4.456, 5.806, 0.193], [9.22, 1.215, 4.768]]}}, "structure_relaxed_by_dft": {"cubic_cell_side_angstrom": 10.511, "positions_angstrom": {"Al": [[0.394, 3.64, 2.816], [3.028, 1.851, 3.467], [4.307, 9.925, 5.192], [10.303, 10.207, 0.195], [5.763, 0.304, 8.075], [6.198, 2.83, 10.327], [7.341, 4.251, 5.06], [2.424, 5.214, 8.639], [9.278, 0.274, 7.565], [0.497, 1.107, 2.327], [0.16, 4.877, 10.443], [3.195, 3.385, 1.021], [9.692, 5.899, 4.015]], "Hf": [[9.733, 4.867, 7.303], [8.338, 9.071, 3.611], [5.442, 6.886, 5.052]], "In": [[4.69, 7.966, 8.812], [10.402, 8.074, 6.103], [6.845, 9.624, 0.196], [2.435, 6.202, 3.311], [6.093, 1.487, 2.857], [1.153, 9.059, 3.39], [0.837, 2.196, 9.482]], "O": [[0.187, 6.639, 10.465], [1.84, 4.288, 10.089], [1.862, 2.85, 2.299], [4.008, 9.998, 8.879], [6.465, 9.144, 8.721], [4.674, 3.742, 10.444], [0.037, 1.439, 0.702], [9.023, 9.03, 7.332], [10.177, 0.438, 9.014], [6.047, 1.102, 9.809], [3.761, 5.43, 4.729], [7.854, 5.921, 0.855], [8.928, 6.294, 8.342], [9.0, 8.974, 10.395], [6.978, 3.771, 9.025], [4.475, 0.87, 4.214], [9.603, 6.201, 5.729], [3.656, 4.306, 7.743], [10.153, 2.193, 3.439], [5.239, 10.405, 1.56], [1.571, 7.544, 4.814], [7.594, 0.75, 7.541], [7.677, 0.46, 3.822], [6.382, 5.357, 6.067], [2.736, 2.593, 5.12], [2.664, 9.988, 5.827], [10.009, 3.875, 9.098], [8.447, 3.607, 6.313], [2.414, 7.929, 2.11], [4.277, 2.652, 2.418], [5.719, 6.18, 9.133], [5.513, 9.997, 6.447], [6.13, 3.111, 4.454], [5.221, 1.998, 7.475], [5.883, 5.991, 3.29], [0.725, 5.036, 3.799], [7.215, 8.066, 4.983], [4.371, 7.363, 6.762], [1.409, 9.511, 10.377], [10.162, 9.975, 2.121], [7.374, 8.611, 1.947], [2.891, 1.92, 10.456], [9.609, 7.367, 3.068], [7.007, 2.753, 1.388], [8.417, 4.721, 3.743], [3.403, 5.105, 1.771], [2.087, 1.515, 7.962], [10.01, 9.55, 4.697], [1.157, 8.337, 7.757], [1.973, 0.456, 3.092], [10.07, 4.285, 1.438], [1.254, 5.118, 7.275], [3.01, 6.675, 9.438], [5.028, 7.774, 0.642], [4.482, 8.504, 4.126], [10.183, 1.209, 6.374]], "Zn": [[1.876, 7.691, 0.195], [4.822, 4.369, 3.25], [9.214, 7.375, 1.127], [2.641, 8.078, 6.425], [9.894, 7.946, 8.92], [2.644, 4.382, 5.958], [6.42, 6.889, 1.724], [4.786, 2.233, 5.651], [4.063, 0.44, 0.11], [5.516, 4.87, 7.754], [7.172, 8.978, 6.764], [7.345, 2.596, 7.583], [7.529, 5.665, 9.493], [3.696, 2.482, 8.627], [8.121, 4.226, 1.841], [1.621, 1.14, 6.109], [2.009, 10.037, 8.55], [4.301, 8.763, 2.188], [4.46, 5.79, 0.195], [9.169, 1.262, 4.791]]}}, "run_times": ["melt and quench on the learned potential PET-MAD-S 1.6 (with VASP's single points, to correct its pressure), 6 runs (97 to 99 atoms): 2,785 to 5,234 s each on 16 vCPUs (AMD EPYC).", "r²SCAN+rVV10 relaxation in VASP, 6 runs (97 to 99 atoms): 451 to 3,749 s each on 16 vCPUs (AMD EPYC, Intel Xeon).", "r²SCAN response to a field in VASP, 4 runs (97 to 99 atoms): 1,046 to 1,882 s each on 16 vCPUs (AMD EPYC, Intel Xeon).", "r²SCAN+rVV10 force constants in VASP, 4 runs (97 to 99 atoms): 1,126 to 1,796 s each on 16 vCPUs (AMD EPYC, Intel Xeon).", "r²SCAN+rVV10 elastic constants in VASP, 6 runs (97 to 99 atoms): 1,496 to 4,586 s each on 16 vCPUs (AMD EPYC, Intel Xeon).", "HSE06 levels in VASP, 4 runs (97 to 99 atoms): 313 to 390 s each on 16 vCPUs (AMD EPYC, Intel Xeon).", "r²SCAN optical spectrum in VASP, 4 runs (97 to 99 atoms): 816 to 1,779 s each on 16 vCPUs (AMD EPYC, Intel Xeon)."]}